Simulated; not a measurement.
{"formula": "CsB3H8", "space_group": "Cmcm", "property": "Pockels effect", "method": {"name": "the symmetry of the structure as r²SCAN relaxed it, within 0.03 Å", "program": "dft", "known_error": "It is exact for that structure, but the relaxation can lose a weak distortion, and can't find one that the starting structure's symmetry forbids."}, "notes": ["The remaining notes are on the crystal's structure and ground state.", "The crystal's relaxation began in space group Ama2 with 24 atoms in the primitive cell, and ended within 0.03 Å of the higher symmetry of space group Cmcm.", "The gap in r²SCAN is typically 20 to 30% too narrow, by our tests."], "values": {"largest_r_pm_per_V": 0.0, "largest_n3r_pm_per_V": 0.0, "largest_n3r_over_the_permittivity_along_the_field_pm_per_V": 0.0}, "structure": {"cell": {"a": 7.37, "b": 8.6, "c": 8.83}, "sites": [["Cs", "4c", 0, 0.1777, 0.25], ["B", "4c", 0, 0.6008, 0.25], ["B", "8f", 0, 0.2217, 0.6479], ["H", "8f", 0, 0.3552, 0.5888], ["H", "8g", 0.1366, 0.5244, 0.25], ["H", "16h", 0.1385, 0.1639, 0.6013]], "relaxed_in": "r²SCAN", "starting_structure": "a measured one from the Crystallography Open Database"}, "ground_state": {"method": "r²SCAN", "program": "dft", "energy_above_hull_meV_per_atom": 41, "magnetic_order": "none"}, "notes_on_the_results": {"notes": ["It is zero, since the crystal has an inversion centre."]}}